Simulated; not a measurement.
{"formula": "CuAu6", "space_group": "P4/mmm", "property": "electric field gradients and quadrupole couplings", "method": {"name": "r²SCAN", "program": "dft", "known_error": "These runs use's own PAW data, which differ from the ground state's."}, "notes": ["The gradients are for atoms at rest. Vzz is the tensor's principal value of largest size. A coupling is the size of eQVzz/h, for the isotope's tabulated quadrupole moment Q (Stone, IAEA, INDC(NDS)-0833, 2021). A site's number counts its element's sites in the structure's order.", "Spin–orbit coupling is left out, which can move the gradients at and beside Au. In our tests it moved some heavy elements' by next to nothing, and Bi's in Bi₂Se₃ by over half."], "caution": "Some of these results are doubtful; see the notes after them.", "structure": {"cell": {"a": 3.97, "c": 8.023}, "sites": [["Cu", "1a", 0, 0, 0], ["Au", "1b", 0, 0, 0.5], ["Au", "1c", 0.5, 0.5, 0], ["Au", "4i", 0, 0.5, 0.2537]], "relaxed_in": "r²SCAN", "starting_structure": "a calculated one from the Alexandria database"}, "values": {"sites": {"Cu": {"Vzz_1e21_V_per_m2": -0.29, "asymmetry": 0.0, "isotope": "63Cu", "quadrupole_coupling_size_MHz": 1.55, "highest_NQR_line_MHz": 0.774}, "Au1": {"Vzz_1e21_V_per_m2": -15.4, "asymmetry": 0.0, "Vzz_axis": "along c", "isotope": "197Au", "quadrupole_coupling_size_MHz": 204, "highest_NQR_line_MHz": 102}, "Au2": {"Vzz_1e21_V_per_m2": -8.27, "asymmetry": 0.0, "Vzz_axis": "along c", "isotope": "197Au", "quadrupole_coupling_size_MHz": 109, "highest_NQR_line_MHz": 54.7}, "Au3": {"Vzz_1e21_V_per_m2": 7.85, "asymmetry": 0.92, "Vzz_axis": "along c", "isotope": "197Au", "quadrupole_coupling_size_MHz": 104, "highest_NQR_line_MHz": 58.8}}}, "ground_state": {"method": "r²SCAN", "program": "dft", "energy_above_hull_meV_per_atom": 64, "magnetic_order": "none"}, "notes_on_the_results": {"notes": ["By Löwdin's projections in the DFT code, Au1's d orbitals hold 9.77 electrons, and dxy + dx²−y² − (dxz + dyz)/2 − dz² is +0.04, with z along the axis of Vzz; Au2's d orbitals hold 9.80 electrons, and dxy + dx²−y² − (dxz + dyz)/2 − dz² is +0.01, with z along the axis of Vzz; Au3's d orbitals hold 9.76 electrons, and dxy + dx²−y² − (dxz + dyz)/2 − dz² is −0.02, with z along the axis of Vzz. These counts move charge from anions to cations, so they compare only between sites with like neighbours, and to about 0.03 electron. A positive imbalance makes Vzz more positive, but uneven p orbitals, which aren't counted, often outweigh it.", "The gradient at Au1, Au2 and Au3 is less sure than the known error says. Those of linear gold(I) were 11 to 38% too small, and those of square-planar gold(III) up to 1.9 mm/s off, most of all where the measured one is near zero.", "At Cu, a coarser mesh of k-points may change the gradient by up to a quarter, or by 0.04 × 10²¹ V/m² where it is small.", "Where the asymmetry is near 1, Vzz's sign and axis say little.", "The remaining notes are on the crystal's structure and ground state.", "Another structure of this formula, one from Alexandria in space group R-3m, lies 20 meV per atom below the crystal."]}, "run_times": {"this_property": ["r²SCAN single point with electric field gradients (7 atoms, 3,150 k-points): 76 s on 4 vCPUs (Intel Xeon).", "r²SCAN single point with electric field gradients on a coarser k-mesh as a check (7 atoms, 1,440 k-points): 51 s on 4 vCPUs (Intel Xeon).", "r²SCAN single point (7 atoms, 648 k-points): 17 s on 4 vCPUs (AMD EPYC).", "Together these used 9.6 vCPU-minutes."]}}